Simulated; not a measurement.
{"formula": "HgBeSe2", "space_group": "Pna2_1", "property": "point defect", "of": {"defect": "La on Hg's site"}, "method": {"name": "HSE06 supercell at one k-point, with the atoms held where r²SCAN left them after a search in PBEsol, and corrected for its size", "program": "VASP 6.6.1, with our DFT code for the band gap and the permittivities, and pydefect 0.10.1 for the correction"}, "notes": ["Charges from +1 to −1 were calculated, in a supercell of 48 atoms whose images lie 9.5 Å apart. There, at one mean-value k-point, away from Γ, VASP relaxed eleven defect structures with PBEsol, and then, with r²SCAN, the best at each charge that the defect held. A relaxation stops, often at its first step in the second functional, once it is predicted to gain under 4 meV more in the first or 8 meV in the second, and that gain is counted. One that runs out of steps may have up to 50 meV left. The size correction (after Kumagai and Oba) uses a static permittivity of 13.3 to 14.6 by axis.", "Where La has a partly filled d or f shell, its levels are less sure, since its structures and spins come from semilocal functionals, and a hybrid too can misplace such a shell.", "Only the nearest neighbours are listed, so longer bonds may be left out.", "A shallow level's depth isn't the hybrid's own, since the model takes its mass and permittivity from the study in r²SCAN.", "The remaining notes are on the crystal's structure and ground state.", "The gap in r²SCAN is typically 20 to 30% too narrow, by our tests.", "With spin–orbit coupling a gap in r²SCAN is usually too narrow, so it needn't be nearer the real one than the gap without."], "structure": {"cell": {"a": 6.797, "b": 8.027, "c": 6.567}, "sites": [["Hg", "4a", 0.0879, 0.1249, 0], ["Be", "4a", 0.0712, 0.6256, 0.0068], ["Se", "4a", 0.0536, 0.5962, 0.6653], ["Se", "4a", 0.1103, 0.1527, 0.5978]], "relaxed_in": "r²SCAN", "starting_structure": "a calculated one from the Alexandria database"}, "values": {"host_band_gap_eV": 1.92, "stable_charges": [1, 0], "transition_levels": [{"charges": "+1/0", "above_valence_band_eV": 1.91, "below_conduction_band_eV": 0.01, "kind": "shallow donor"}]}, "ground_state": {"method": "r²SCAN", "program": "our DFT code", "energy_above_hull_meV_per_atom": 30, "magnetic_order": "none"}, "notes_on_the_results": {"notes": ["VASP then ran HSE06 on four of the defect's structures and on the perfect cell, with the atoms held. Those are the states that were stable in r²SCAN or might become so, with any other spin that lay lowest in PBEsol but that neither of the two could hold, and the hybrid hasn't tested any other charge. The valence-band top is the perfect cell's highest level, moved by r²SCAN's step from its k-point to the true top, and the gap of 1.9 eV is HSE06's by our DFT code. These values leave out spin–orbit coupling, which narrows the ground state's gap by 0.10 eV.", "As the Fermi level rises through the gap, the defect's charge goes from +1 to 0. (+1/0) is shallow: no deeper state of its electron was found, and a hydrogen-like model with a calculated band mass of 0.17 free-electron masses binds it by roughly 0.012 eV. No negative state was found to be stable in the gap (though the crossing (+1/−1) lies only 0.01 eV inside the conduction band).", "Counting from the valence-band top, the study from r²SCAN's energies, in the same gap, has (+1/0) at 1.77 eV; (0/−1) at 1.78 eV. That study's energy at a charge of 0 isn't plain r²SCAN's, whose self-interaction tends to spread a carrier. The trapped electron's energy is taken from its orbital, as calculated in the same structure without that carrier. Not all of that study's levels are settled.", "At a charge of +1, it has 4 Se at 2.85 to 2.90 Å, where Hg had 4 Se at 2.66 to 2.68 Å."], "on_the_method": {"known_error": "Twenty donors' levels were 0.13 eV from measured ones on average, but the eight deeper than 0.1 eV were 0.3 off and the worst 1.2."}}, "run_times": {"this_property": ["Our DFT code, r²SCAN single point (16 atoms, 36 k-points): 16 s on 4 vCPUs (AMD EPYC).", "Our DFT code, HSE06 single point (16 atoms, 54 k-points): 5.3 min on 16 vCPUs (Intel Xeon).", "Our DFT code, r²SCAN single point with band energies (16 atoms, 54 k-points, bands at 4 k-points): 27 s on 4 vCPUs (AMD EPYC).", "Our DFT code, r²SCAN DFPT Γ-point phonons, permittivity and Born charges with their ground state (16 atoms, 72 k-points, further k-points of its own for the field's response): 3.0 min on 16 vCPUs (AMD EPYC).", "pydefect, finite-size charge corrections, 20 runs: 2 to 3 s each on 4 vCPUs (AMD EPYC), summing to 49 s.", "Its runs, timed or not, include those on the perfect crystal, and the semilocal search for the defect's structures."]}}